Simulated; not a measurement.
{"formula": "TiNbGe", "space_group": "I4/mmm", "property": "Bader charges", "method": {"name": "r²SCAN, with Bader's analysis of the density", "program": "our DFT code", "known_error": "In our tests on over 100 crystals, our DFT code's and VASP's mean charges of an element differed by 0.01 e in the median, and by about 0.3 e at most, in perchlorates, where our DFT code's match a calculation with all the electrons."}, "notes": ["A Bader charge is not an oxidation state: in a salt it's usually smaller, and in an alloy it also counts how the atoms share the space.", "Our own script averages the atoms' charges, and gives any maximum of the density on a bond between two like atoms of a non-metal or metalloid to those atoms.", "Electrons between the atoms, as in an electride, count as an atom's unless the density has a maximum there."], "structure": {"cell": {"a": 3.775, "c": 14.279}, "sites": [["Ti", "4e", 0, 0, 0.1742], ["Nb", "4c", 0, 0.5, 0], ["Ge", "4e", 0, 0, 0.3566]], "relaxed_in": "r²SCAN", "starting_structure": "a calculated one from the Alexandria database"}, "values": {"mean_charges_e": {"Ti": 1.28, "Nb": 0.34, "Ge": -1.62}, "mean_basin_volumes_Å3": {"Ti": 11.7, "Nb": 16.1, "Ge": 23.1}}, "ground_state": {"method": "r²SCAN", "program": "our DFT code", "energy_above_hull_meV_per_atom": 46, "magnetic_order": "none"}, "notes_on_the_results": {"notes": ["The remaining notes are on the crystal's structure and ground state.", "The crystal lies 46 meV per atom above another structure of this formula, one from OQMD in space group P-62m."]}, "run_times": {"this_property": ["Our DFT code, r²SCAN single point with Bader charges (6 atoms, 972 k-points): 25 s on 4 vCPUs (Intel Xeon)."]}}